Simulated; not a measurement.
{"material": "amorphous GaLaO₃ on monolayer WSe₂", "family": "amorphous insulators on monolayer channels", "design": {"channel": "WSe2", "host": "Ga", "guest": "La", "share": 0.5, "nitrogen": 0}, "what": "one periodic stack of amorphous GaLaO₃ and monolayer WSe₂, with two interfaces", "formula": "Ga25La25W12H8O79Se24", "method": "A stack is periodic, with one perfect trigonal prismatic sheet of 12 formula units between the two faces of a film of the insulator. The film was melted and quenched alone by the learned potential PET-MAD, with every mass set to 25 u, and four hydrogens on each face, which extra anions balance (two H₂O in an oxide). Restraints kept it within 21 Å, the anions apart, and each hydrogen on an anion near its face. That potential, with D3's dispersion, laid the sheet on the film and set the stack's height. Then r²SCAN+rVV10 relaxed its atoms for up to about eight steps at Γ, and r²SCAN at one other k-point lined up the sheet and the film's middle by the potentials at their atoms. The insulator's edges are medians over 6 cells of the glass alone, which PET-MAD quenched and r²SCAN relaxed. They are from PBE0 with 1/ε∞ of exact exchange, in one snapshot of PET-MAD's zero-point and 300 K vibrations. The sheet is cut from the 2H crystal, as r²SCAN+rVV10 relaxes that. Its edges are the free sheet's in HSE06, each moved as spin–orbit coupling moves r²SCAN's. The code is our DFT code, but for the crystal, the spin–orbit shifts and the glass's ε∞, which are VASP's.", "check_against_measurements": {"summary": "This method failed its check, against 20 barriers for holes by photoemission on MoS₂ and WS₂ of one or more layers. A change of insulator was 1.31 eV off (root mean square), where 0.5 was allowed and predicting no change gives 1.28. The values were 1.0 eV off, and the worst, one each of TiO₂ and ZnO, 2.5 eV. Three changes of channel on silica were 0.95 eV off, against 0.57. Six conduction edges by internal photoemission were from 0.4 eV too low to 1.4 eV too high. These figures are from before hydrogen was tethered to the anions in the melt. The channel's gap, which the barrier for electrons subtracts, is unchecked, as are the density, the permittivity and the bonds.", "properties": {}}, "caveats": ["The barriers rest on the dipoles of the film's faces, which the potential and the assumed amount of hydrogen set, and the standard errors leave that out. The potential feels no long-range field, and nothing keeps a film unpolarised. So a stack's barriers are for the film's middle, between faces whose own can differ by 2 eV. An insulator that is grown on a sheet may meet it quite differently, and its screening of the sheet's gap isn't included.", "A stack has a gap if r²SCAN gives it over 0.3 eV at its one k-point. The others are averaged in, and the mean is unsound if they are the majority.", "By our own rule, a cell is partly crystallised if its cations' strongest Bragg peak is over half a perfect crystal's. Glassy ones have 0.15 to 0.4 of it, and some lie between.", "The hybrid's gaps of these glasses can miss those of real films by about 2 eV either way. Silica's is 9.9 eV against a measured 8.9 (Afanas'ev and Stesmans, 2000).", "The quick quench leaves defects in some films, such as molecules of water, or silicon with under four anions."], "this_stack": {"electron_barrier_ev": 1.908, "hole_barrier_ev": 1.605, "r2scan_gap_at_one_k_point_ev": 2.247}, "mean_of_all_stacks": {"electron_barrier_ev": 1.962, "hole_barrier_ev": 1.552, "percent_with_a_gap": 100.0}, "partly_crystallised": false, "strongest_bragg_peak_of_the_cations": 0.188, "closest_pair_across_without_hydrogen": {"atoms": "Se–O", "angstrom": 2.95}, "hydrogens_on_no_anion": 0, "oxygens_with_two_or_more_hydrogens": 0, "quench_ps": 15.6, "structure_from_learned_potential": {"lattice_angstrom": [[11.424, 0.0, 0.0], [-5.712, 9.894, 0.0], [0.0, 0.0, 26.192]], "sites_fractional": [["W", 0.18, 0.6857, 0.0511], ["Se", 0.8456, 0.3498, 0.9855], ["Se", 0.8457, 0.3521, 0.1114], ["W", 0.3454, 0.0171, 0.0508], ["Se", 0.0155, 0.6856, 0.9862], ["Se", 0.011, 0.6833, 0.1136], ["W", 0.1771, 0.1818, 0.0503], ["Se", 0.8468, 0.8517, 0.9866], ["Se", 0.8475, 0.8524, 0.1141], ["W", 0.3469, 0.5189, 0.0516], ["Se", 0.0124, 0.1837, 0.986], ["Se", 0.0124, 0.1855, 0.113], ["W", 0.5131, 0.8537, 0.0522], ["Se", 0.1832, 0.5206, 0.9876], ["Se", 0.1777, 0.5167, 0.1141], ["W", 0.5129, 0.3505, 0.05], ["Se", 0.1791, 0.0161, 0.9868], ["Se", 0.1783, 0.017, 0.1141], ["W", 0.6819, 0.6867, 0.0507], ["Se", 0.3446, 0.3501, 0.9882], ["Se", 0.3448, 0.3492, 0.1136], ["W", 0.8463, 0.0182, 0.0501], ["Se", 0.5148, 0.689, 0.9901], ["Se", 0.5146, 0.685, 0.115], ["W", 0.6781, 0.1835, 0.0495], ["Se", 0.3471, 0.8512, 0.9876], ["Se", 0.3453, 0.852, 0.1157], ["W", 0.8475, 0.5191, 0.0486], ["Se", 0.5109, 0.1833, 0.9864], ["Se", 0.5131, 0.1852, 0.1134], ["W", 0.0128, 0.8506, 0.0503], ["Se", 0.6779, 0.5184, 0.9861], ["Se", 0.6824, 0.5189, 0.112], ["W", 0.0133, 0.3512, 0.0491], ["Se", 0.678, 0.0162, 0.9871], ["Se", 0.6818, 0.0208, 0.1142], ["O", 0.8759, 0.9539, 0.4719], ["Ga", 0.1057, 0.003, 0.2551], ["O", 0.7925, 0.4703, 0.7307], ["O", 0.0533, 0.479, 0.7745], ["O", 0.1292, 0.8268, 0.6351], ["O", 0.8321, 0.8064, 0.7043], ["O", 0.7072, 0.4476, 0.5757], ["La", 0.0808, 0.2143, 0.4593], ["Ga", 0.6368, 0.5073, 0.2689], ["Ga", 0.5297, 0.197, 0.7925], ["O", 0.4341, 0.2801, 0.7691], ["Ga", 0.5635, 0.369, 0.6244], ["Ga", 0.7456, 0.5162, 0.7931], ["O", 0.0487, 0.064, 0.3875], ["O", 0.5823, 0.4842, 0.4109], ["La", 0.2401, 0.3127, 0.6019], ["O", 0.1383, 0.8622, 0.2488], ["O", 0.7801, 0.3326, 0.481], ["O", 0.6142, 0.7391, 0.4358], ["La", 0.8917, 0.9904, 0.564], ["La", 0.4415, 0.0004, 0.4164], ["O", 0.8672, 0.2625, 0.6921], ["O", 0.5219, 0.4022, 0.2151], ["O", 0.7425, 0.9673, 0.6402], ["La", 0.7382, 0.2308, 0.2984], ["La", 0.9594, 0.7103, 0.309], ["La", 0.5302, 0.7298, 0.3443], ["La", 0.4816, 0.8952, 0.7759], ["O", 0.6386, 0.5944, 0.7876], ["O", 0.0413, 0.4232, 0.8855], ["O", 0.0514, 0.1129, 0.6264], ["O", 0.4992, 0.2263, 0.4185], ["La", 0.4333, 0.3585, 0.8568], ["O", 0.1336, 0.8061, 0.5142], ["O", 0.9071, 0.5979, 0.8264], ["O", 0.8548, 0.7374, 0.3832], ["O", 0.3502, 0.5374, 0.6326], ["Ga", 0.0325, 0.4183, 0.7062], ["O", 0.8128, 0.6491, 0.484], ["Ga", 0.7385, 0.6093, 0.5479], ["O", 0.1793, 0.4, 0.2829], ["Ga", 0.0519, 0.6385, 0.7851], ["La", 0.0212, 0.8598, 0.4515], ["O", 0.4163, 0.2607, 0.5791], ["O", 0.3265, 0.3643, 0.4782], ["Ga", 0.8456, 0.0286, 0.8305], ["Ga", 0.2166, 0.8504, 0.6959], ["Ga", 0.7705, 0.1812, 0.5085], ["O", 0.6458, 0.3521, 0.8316], ["Ga", 0.4916, 0.9407, 0.5285], ["O", 0.3618, 0.8212, 0.6934], ["O", 0.1458, 0.3444, 0.7084], ["O", 0.0152, 0.3487, 0.4138], ["O", 0.3472, 0.7563, 0.3256], ["O", 0.7396, 0.9409, 0.3676], ["Ga", 0.1801, 0.6881, 0.4861], ["La", 0.1829, 0.9516, 0.8145], ["O", 0.5945, 0.3523, 0.3075], ["O", 0.8047, 0.6188, 0.2524], ["Ga", 0.6971, 0.757, 0.7515], ["O", 0.9093, 0.2827, 0.2236], ["O", 0.4684, 0.7505, 0.8363], ["O", 0.1392, 0.1115, 0.7549], ["La", 0.6016, 0.7153, 0.6253], ["O", 0.5437, 0.0701, 0.3357], ["O", 0.3629, 0.5543, 0.3963], ["La", 0.4166, 0.4866, 0.7197], ["O", 0.5339, 0.8107, 0.5561], ["O", 0.1201, 0.1611, 0.2299], ["O", 0.6539, 0.0239, 0.4662], ["Ga", 0.7188, 0.6555, 0.4288], ["O", 0.2685, 0.0991, 0.2963], ["O", 0.6333, 0.1525, 0.7526], ["La", 0.5472, 0.3018, 0.5048], ["O", 0.4281, 0.0619, 0.5033], ["O", 0.2067, 0.578, 0.5309], ["La", 0.4246, 0.624, 0.497], ["O", 0.8264, 0.755, 0.5917], ["O", 0.3105, 0.0139, 0.7286], ["La", 0.5764, 0.0309, 0.6408], ["O", 0.4152, 0.0412, 0.8253], ["O", 0.2196, 0.7547, 0.8158], ["O", 0.7688, 0.0994, 0.8692], ["La", 0.2462, 0.673, 0.6143], ["O", 0.9106, 0.162, 0.3086], ["Ga", 0.9093, 0.4248, 0.4315], ["O", 0.4156, 0.5294, 0.8907], ["O", 0.3859, 0.9124, 0.5902], ["O", 0.9515, 0.9221, 0.2943], ["La", 0.2357, 0.5633, 0.8538], ["O", 0.2428, 0.1471, 0.8695], ["Ga", 0.0317, 0.2471, 0.2567], ["O", 0.5634, 0.5763, 0.5454], ["La", 0.2417, 0.9966, 0.5676], ["O", 0.6009, 0.5207, 0.6621], ["O", 0.9945, 0.5142, 0.2955], ["O", 0.539, 0.7199, 0.7176], ["Ga", 0.7314, 0.2983, 0.7074], ["O", 0.5759, 0.0741, 0.2346], ["O", 0.3428, 0.2825, 0.6703], ["O", 0.0539, 0.5528, 0.6635], ["O", 0.9583, 0.1866, 0.7919], ["Ga", 0.9093, 0.0165, 0.3398], ["O", 0.5229, 0.5619, 0.297], ["La", 0.3673, 0.9443, 0.2794], ["Ga", 0.3936, 0.4143, 0.4133], ["O", 0.9537, 0.955, 0.8509], ["La", 0.339, 0.3326, 0.2739], ["O", 0.11, 0.0597, 0.5188], ["O", 0.6011, 0.2479, 0.6579], ["O", 0.9331, 0.1961, 0.5238], ["O", 0.7324, 0.9223, 0.7782], ["O", 0.284, 0.4031, 0.8053], ["La", 0.8616, 0.315, 0.8412], ["Ga", 0.6193, 0.3582, 0.377], ["O", 0.646, 0.1069, 0.56], ["Ga", 0.219, 0.0982, 0.3642], ["O", 0.2196, 0.9521, 0.3914], ["La", 0.1606, 0.519, 0.3535], ["O", 0.3, 0.285, 0.3663], ["O", 0.0637, 0.7641, 0.7379], ["Ga", 0.3022, 0.1661, 0.7214], ["O", 0.3694, 0.802, 0.4711], ["Ga", 0.1346, 0.2685, 0.774], ["Ga", 0.7279, 0.9273, 0.4383], ["La", 0.9153, 0.0608, 0.7], ["O", 0.797, 0.4005, 0.3757], ["La", 0.8978, 0.6624, 0.6647], ["O", 0.06, 0.6063, 0.4308], ["H", 0.0095, 0.4949, 0.261], ["H", 0.9205, 0.3096, 0.1882], ["H", 0.5662, 0.4307, 0.1824], ["H", 0.5996, 0.078, 0.1991], ["H", 0.4635, 0.5863, 0.9195], ["H", 0.1587, 0.1344, 0.8832], ["H", 0.5323, 0.7237, 0.8467], ["H", 0.9137, 0.8988, 0.8806]]}, "structure_after_r2scan": {"lattice_angstrom": [[11.424, 0.0, 0.0], [-5.712, 9.894, 0.0], [0.0, 0.0, 26.192]], "sites_fractional": [["W", 0.1696, 0.7155, 0.0508], ["Se", 0.837, 0.3818, 0.9852], ["Se", 0.8364, 0.3821, 0.1127], ["W", 0.3357, 0.048, 0.0504], ["Se", 0.0043, 0.7158, 0.9862], ["Se", 0.0019, 0.7135, 0.1147], ["W", 0.1678, 0.2126, 0.0508], ["Se", 0.8367, 0.8813, 0.9866], ["Se", 0.837, 0.8829, 0.1144], ["W", 0.3368, 0.5487, 0.0511], ["Se", 0.0034, 0.2144, 0.9855], ["Se", 0.0024, 0.2154, 0.1137], ["W", 0.5035, 0.8837, 0.0514], ["Se", 0.1727, 0.5507, 0.9868], ["Se", 0.1685, 0.5475, 0.1142], ["W", 0.503, 0.3812, 0.0507], ["Se", 0.1682, 0.0462, 0.9871], ["Se", 0.1693, 0.0472, 0.1149], ["W", 0.6702, 0.7158, 0.0509], ["Se", 0.3342, 0.3791, 0.9879], ["Se", 0.3345, 0.3803, 0.1144], ["W", 0.8369, 0.049, 0.0498], ["Se", 0.5036, 0.7181, 0.9886], ["Se", 0.5036, 0.7158, 0.115], ["W", 0.67, 0.2149, 0.0492], ["Se", 0.3367, 0.8819, 0.9868], ["Se", 0.3355, 0.8821, 0.1149], ["W", 0.8372, 0.5489, 0.0495], ["Se", 0.5017, 0.215, 0.986], ["Se", 0.504, 0.2137, 0.1135], ["W", 0.0028, 0.8803, 0.0509], ["Se", 0.669, 0.5487, 0.9865], ["Se", 0.672, 0.5495, 0.1138], ["W", 0.0037, 0.3817, 0.0491], ["Se", 0.669, 0.0471, 0.9859], ["Se", 0.6722, 0.0508, 0.1137], ["O", 0.8758, 0.9323, 0.4712], ["Ga", 0.0996, 0.0013, 0.2533], ["O", 0.7968, 0.4692, 0.7344], ["O", 0.0582, 0.4801, 0.7774], ["O", 0.1353, 0.8231, 0.6369], ["O", 0.8454, 0.8128, 0.7023], ["O", 0.7121, 0.4356, 0.5791], ["La", 0.0844, 0.197, 0.4557], ["Ga", 0.6278, 0.4724, 0.2644], ["Ga", 0.5352, 0.2025, 0.7975], ["O", 0.441, 0.2836, 0.7707], ["Ga", 0.5658, 0.3607, 0.6279], ["Ga", 0.7497, 0.5195, 0.796], ["O", 0.0401, 0.0407, 0.3844], ["O", 0.5812, 0.4635, 0.4124], ["La", 0.2612, 0.3151, 0.5966], ["O", 0.128, 0.8598, 0.2423], ["O", 0.7923, 0.3203, 0.4805], ["O", 0.6142, 0.7201, 0.4367], ["La", 0.9084, 0.9788, 0.5624], ["La", 0.4377, 0.9767, 0.415], ["O", 0.871, 0.2598, 0.6946], ["O", 0.4977, 0.3595, 0.2158], ["O", 0.7629, 0.9742, 0.6354], ["La", 0.715, 0.2005, 0.2955], ["La", 0.9409, 0.7016, 0.3006], ["La", 0.5381, 0.7105, 0.3441], ["La", 0.482, 0.9005, 0.7759], ["O", 0.6484, 0.6037, 0.7877], ["O", 0.0466, 0.409, 0.8868], ["O", 0.0739, 0.1111, 0.6231], ["O", 0.5148, 0.2071, 0.4218], ["La", 0.4343, 0.365, 0.858], ["O", 0.1308, 0.7869, 0.517], ["O", 0.9114, 0.5981, 0.8293], ["O", 0.849, 0.7158, 0.3811], ["O", 0.3588, 0.5354, 0.6319], ["Ga", 0.0366, 0.416, 0.7092], ["O", 0.8111, 0.6274, 0.484], ["Ga", 0.7393, 0.5923, 0.5484], ["O", 0.174, 0.3907, 0.2912], ["Ga", 0.0555, 0.6399, 0.7873], ["La", 0.0202, 0.8354, 0.4514], ["O", 0.4245, 0.2453, 0.58], ["O", 0.3185, 0.3577, 0.4824], ["Ga", 0.8486, 0.0242, 0.828], ["Ga", 0.221, 0.8494, 0.6982], ["Ga", 0.7789, 0.1656, 0.5067], ["O", 0.6463, 0.3594, 0.8364], ["Ga", 0.491, 0.9253, 0.5273], ["O", 0.3608, 0.8124, 0.6984], ["O", 0.1509, 0.3434, 0.7097], ["O", 0.0207, 0.3361, 0.4133], ["O", 0.3624, 0.7515, 0.3327], ["O", 0.7339, 0.9258, 0.3688], ["Ga", 0.1779, 0.6696, 0.4893], ["La", 0.1867, 0.956, 0.8148], ["O", 0.5822, 0.3286, 0.3094], ["O", 0.7963, 0.5679, 0.2444], ["Ga", 0.7077, 0.7629, 0.7483], ["O", 0.9115, 0.2926, 0.2276], ["O", 0.465, 0.7239, 0.8216], ["O", 0.1513, 0.1143, 0.7534], ["La", 0.6135, 0.7136, 0.6234], ["O", 0.5235, 0.0489, 0.3331], ["O", 0.3677, 0.5338, 0.3945], ["La", 0.4235, 0.491, 0.7195], ["O", 0.5479, 0.8092, 0.5541], ["O", 0.1181, 0.1641, 0.2318], ["O", 0.6538, 0.0074, 0.467], ["Ga", 0.7181, 0.6357, 0.4289], ["O", 0.2569, 0.0842, 0.2968], ["O", 0.6472, 0.1621, 0.7612], ["La", 0.5667, 0.2734, 0.5088], ["O", 0.421, 0.0359, 0.5029], ["O", 0.2108, 0.566, 0.5351], ["La", 0.427, 0.6117, 0.4987], ["O", 0.833, 0.7426, 0.5902], ["O", 0.3206, 0.0151, 0.7296], ["La", 0.596, 0.035, 0.6368], ["O", 0.4174, 0.0447, 0.8284], ["O", 0.2225, 0.7554, 0.8192], ["O", 0.7739, 0.0937, 0.8692], ["La", 0.25, 0.6663, 0.6175], ["O", 0.8952, 0.1448, 0.3071], ["Ga", 0.912, 0.409, 0.4288], ["O", 0.4285, 0.5437, 0.8942], ["O", 0.3966, 0.9044, 0.592], ["O", 0.9364, 0.9121, 0.2884], ["La", 0.2381, 0.5619, 0.8538], ["O", 0.2418, 0.1542, 0.87], ["Ga", 0.0279, 0.2465, 0.2606], ["O", 0.5646, 0.5628, 0.5473], ["La", 0.2443, 0.9845, 0.5677], ["O", 0.6141, 0.5207, 0.6626], ["O", 0.0585, 0.5784, 0.2946], ["O", 0.5532, 0.7207, 0.711], ["Ga", 0.736, 0.2965, 0.7115], ["O", 0.5515, 0.0415, 0.2333], ["O", 0.363, 0.2903, 0.67], ["O", 0.0565, 0.5503, 0.6668], ["O", 0.9662, 0.1842, 0.7924], ["Ga", 0.9006, 0.0028, 0.3381], ["O", 0.5317, 0.5483, 0.2925], ["La", 0.3449, 0.9114, 0.2798], ["Ga", 0.3944, 0.3961, 0.4182], ["O", 0.9529, 0.9435, 0.8462], ["La", 0.332, 0.3227, 0.2834], ["O", 0.1168, 0.0402, 0.5135], ["O", 0.6047, 0.2401, 0.6621], ["O", 0.9384, 0.1779, 0.5221], ["O", 0.7343, 0.9247, 0.7751], ["O", 0.2883, 0.4053, 0.8064], ["La", 0.865, 0.3088, 0.8418], ["Ga", 0.6215, 0.3405, 0.3781], ["O", 0.6482, 0.117, 0.5562], ["Ga", 0.2112, 0.073, 0.3647], ["O", 0.2153, 0.9271, 0.3898], ["La", 0.1718, 0.5288, 0.3595], ["O", 0.296, 0.2573, 0.3751], ["O", 0.0684, 0.7666, 0.7406], ["Ga", 0.317, 0.1704, 0.7209], ["O", 0.3656, 0.7815, 0.4713], ["Ga", 0.1427, 0.2673, 0.7747], ["Ga", 0.7267, 0.9081, 0.4396], ["La", 0.9336, 0.066, 0.6967], ["O", 0.7994, 0.3811, 0.3723], ["La", 0.9008, 0.6567, 0.6658], ["O", 0.0595, 0.5919, 0.4333], ["H", 0.0438, 0.5254, 0.2638], ["H", 0.9391, 0.349, 0.1978], ["H", 0.5124, 0.4034, 0.1832], ["H", 0.5758, 0.0483, 0.1977], ["H", 0.4995, 0.6328, 0.9034], ["H", 0.1568, 0.1402, 0.8833], ["H", 0.5298, 0.6938, 0.8243], ["H", 0.9034, 0.8703, 0.8701]]}, "definitions": "The barrier for holes is the channel's valence edge less the insulator's, and that for electrons is the insulator's conduction edge less the channel's. By our own rule, the glass's valence edge passes over one filled level for every 20 anions, which in oxides usually puts it 0.2 to 0.7 eV under the highest, and with nitrogen can put it further. Its conduction edge passes over up to as many empty levels that are spread over fewer than ten atoms.", "run_times": ["r²SCAN and HSE06 on the channel in our DFT code, 2 runs (3 to 12 atoms): 24 to 45 s each on 16 vCPUs (AMD EPYC, Intel Xeon).", "melt, quench and vibrations of the glass with PET-MAD, 6 runs (105 atoms): 1,977 to 2,139 s each on 4 vCPUs (AMD EPYC).", "r²SCAN relaxation of the glass in our DFT code, 6 runs (105 atoms): 121 to 1,697 s each on 16 vCPUs (AMD EPYC).", "levels of the glass in our DFT code, once with HSE06 and twice with dielectric-dependent PBE0, 6 runs (105 atoms): 342 to 593 s each on 16 vCPUs (AMD EPYC, Intel Xeon).", "melt and quench of the film with PET-MAD, 16 runs (137 atoms): 2,317 to 4,117 s each on 4 vCPUs (AMD EPYC).", "relaxation of the sheet on the film with PET-MAD and D3, 16 runs (173 atoms): 213 to 679 s each on 4 vCPUs (AMD EPYC, Intel Xeon).", "r²SCAN+rVV10 relaxation of the stack in our DFT code, 16 runs (173 atoms): 102 to 231 s each on 16 vCPUs (AMD EPYC, Intel Xeon)."]}